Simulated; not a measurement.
{"formula": "La2Pt2Ag", "space_group": "P4/mbm", "property": "plasma frequency and Fermi velocity", "method": {"name": "r²SCAN", "program": "The DFT code and BoltzTraP2 26.3.1", "known_error": "In our tests on 28 metals, its plasma frequencies missed the measured ones by 13% in the median and were mostly too high, most of all in the magnets Fe and FeSn, at 1.7 and 2.6 times the measured."}, "notes": ["BoltzTraP2 interpolated the bands from 100 irreducible k-points. The sums over the Fermi surface are at 300 K, without spin–orbit coupling. The plasma frequency is Drude's, unscreened. All electrons are taken to have one mean free path λ, which isn't calculated. Correlations that make electrons heavier are left out."], "structure": {"cell": {"a": 7.889, "c": 3.896}, "sites": [["La", "4g", 0.1706, 0.6706, 0], ["Pt", "4h", 0.368, 0.868, 0.5], ["Ag", "2b", 0, 0, 0.5]], "relaxed_in": "r²SCAN", "starting_structure": "a calculated one from the Alexandria database"}, "values": {"plasma_frequency_eV": 3.2, "rms_fermi_velocity_1e5_m_per_s": 3.61, "resistivity_times_mean_free_path_1e-16_ohm_m2": 19.6, "lowest_plasma_frequency_eV": 3.05, "highest_plasma_frequency_eV": 3.48, "resistivity_times_mean_free_path_along_best_axis_1e-16_ohm_m2": 15.5, "resistivity_times_mean_free_path_along_worst_axis_1e-16_ohm_m2": 22.6}, "ground_state": {"method": "r²SCAN", "program": "dft", "energy_above_hull_meV_per_atom": 20, "magnetic_order": "none"}, "notes_on_the_results": {"notes": ["The plasma frequency is 3.05 eV in the ab plane and 3.48 along c, with a root mean square of 3.20. On their own k-mesh, these sums have 0.73 states per eV and atom at the Fermi level.", "The resistivity times λ is 22.6 × 10⁻¹⁶ Ω m² in the ab plane and 15.5 along c, with a harmonic mean of 19.6."]}, "run_times": {"this_property": ["r²SCAN single point with band energies (10 atoms, 180 k-points, bands at 42 k-points): 23 s on 4 vCPUs (AMD EPYC).", "r²SCAN single point with band energies, 2 runs (10 atoms, 180 k-points): 13 s (bands at 100 k-points) and 20 s (bands at 320 k-points) on 16 vCPUs (AMD EPYC).", "BoltzTraP2, band interpolation and Boltzmann transport, 2 runs (10 atoms, 8 bands): 5 s (42 irreducible k-points) and 6 s (100 irreducible k-points) on 4 vCPUs (AMD EPYC).", "Together these used 11 vCPU-minutes."]}}